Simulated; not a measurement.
{"title": "Selective deposition: a molecule's loss from a full layer of aniline on Cu₂O(100) with 5.6 bridging OH per nm² (a model of copper's native oxide), by H₂O [water]", "notation": "A star marks what is bound to the surface. Where an atom or a bond is called the face's, it may be the layer's.", "scope": "Only a few sorts of loss were searched, and “the by-product” is whatever leaves the layer. No other isomer of what leaves was searched.", "series": [{"series": "Selective deposition: a molecule's loss from a layer of aniline on each surface, by H₂O [water]", "what_changes": "the surface"}, {"series": "Selective deposition: a molecule's loss from a layer of each inhibitor on Cu₂O(100) with 5.6 bridging OH per nm² (a model of copper's native oxide), by H₂O [water]", "what_changes": "the inhibitor"}, {"series": "Selective deposition: a molecule's loss from a layer of aniline on Cu₂O(100) with 5.6 bridging OH per nm² (a model of copper's native oxide), by each co-reactant", "what_changes": "the co-reactant"}], "method": {"slab": "The slab was cut from the bulk crystal, with 4 planes of Cu, and an H on each outer O of both sides, so that every Cu is Cu(I) with two bonds. The whole slab was relaxed, and its lower half then held. Three anneals of 1.5 ps from 550 K in r²SCAN+rVV10 found no lower form. It carries a layer of C₆H₆N from aniline, held by N–Cu bonds, in place of some of the face's OH (aniline + OH* → C₆H₆N* + H₂O), with 6 in the cell, or 4.2 per nm². Learned potentials proposed that packing, and it's full by our own criterion. For each sort of loss up to three molecules were tried, from the half that the potential finds better held (or the nearest pairs, for a disulfide), and the easiest is given. A weaker one may go sooner, and the last ones later. For this record DFT relaxed all but the 56 held atoms of the slab's 186 (Cu₆₄C₃₆H₄₆N₆O₃₄), in a periodic cell of 11.96 by 11.96 Å at 90° (1.43 nm²) that is 30 Å high.", "dft": "Plane-wave PAW DFT, with a cutoff of 540 eV (around which the plane waves fade out), the Γ point alone, Gaussian smearing of 0.01 eV and a dipole correction. Each gas is one molecule in a box, at the same cutoff. Structures were converged on r²SCAN+rVV10's own forces, to 0.03 eV/Å unless a doubt says otherwise, by our optimiser, in which a learned potential only chooses the next point. Each energy is then a single point with a search for lower electronic states, magnetic ones included. The values in HSE06-D3(BJ), optB88-vdW and rev-vdW-DF2 are such single points on r²SCAN+rVV10's structures, and not those methods' own minima or saddles. ωB97M-V was run only where r²SCAN+rVV10 gives the slab a gap of over 1.2 eV in all the states concerned.", "search_for_poses": "The bound state is the lowest unreacted one that the searches for reactions met, so only places near the reacting sites were tried.", "search_for_reactions": "The sorts of reaction were chosen by rule, from the molecule's groups and the face's sites. Each was searched with the potential PET-MAD (PET-MAD-S 1.6, learned from r²SCAN without spin), with D3(BJ) added, from many docked starts at a few sites of each kind, by climbing from half-made bonds and by driving them. DFT followed the likeliest paths of the likeliest sorts, going by their tops and by how firmly their products are held. A product is its own path's, and a lower one may lie at another site. A saddle has a negative curvature in DFT, and was followed down on both sides. No barrier was searched for between the gas, the bound state and a path's own start. A lower path, or another reaction altogether, may exist.", "warnings": "The optimiser's points go through the program's interface for dynamics, which can warn of a trajectory's energy whenever the search jumps to an unrelated structure. A real change of electronic state at a given structure shows against its single point, and is then listed as a doubt.", "states": "All of these are r²SCAN+rVV10's, unless a key names another method. An atom's number is its place in the cell, and a bonded neighbour is any atom within about 1.3 times the sum of the covalent radii, which at a saddle can be a mere contact. Energies count from the surface before the step, with any arriving gas far away. An imaginary wavenumber is from DFT's curvature along a direction that the optimiser's model gave, so its size is a lower limit. A slab's gap and edges are those of the whole thin slab at its k-points, surface states and underside included, so they aren't the material's own. Where a molecule has no bound empty level, its LUMO is a state of its box. The dipole is the whole cell's, and is positive where its positive end is on top. Positions are those of the molecule and the atoms that hold it, with the vacuum along +z."}, "known_errors": ["This method's transition states missed our check against measurements: r²SCAN+rVV10 put 18 of 19, mostly of small molecules on silicon and metals, lower against the gas than experiments do, and was off by 0.38 eV on average (76% of their mean size, or 3.7 decades in a rate at 250 °C), and rev-vdW-DF2 by 0.30 eV (59%). A second check judged r²SCAN+rVV10's mean errors by pass marks that we fixed beforehand. Its measurements are mostly of small molecules, and its desorptions mostly of weakly bound ones, near 200 K. The 55 free-energy barriers to desorption from metals were 22% off, mostly too high, which passes, but is no better than guessing one value for all (rev-vdW-DF2 was 30% off, mostly too low, and misses). Without Au and Ag r²SCAN+rVV10's error is 32%, which would miss. The 31 on bare oxides and graphite were 18% off, which passes (rev-vdW-DF2 was 29% off, and misses). The 20 prefactors of desorption were 1.5 decades off, mostly too high, which only just passes, but is no better than guessing one value for all. The 16 free-energy barriers to a first reaction on metals were 26% off, mostly too low, which misses (rev-vdW-DF2 was 26% off, mostly too low, and misses). The 14 free-energy barriers to a layer's decomposition on metals were 51% off, mostly too high, which misses, and is no better than guessing one value for all (rev-vdW-DF2 was 50% off, and misses). The worst was four times too high, in a perfect layer that left its fragments no free site, and 3 more layers gave no value. The 10 chances that a precursor reacts at a collision were 4.2 decades off, too high in 8, which misses, and is no better than guessing one value for all (rev-vdW-DF2 was 4.0 decades off, too high in 8, and misses). About half of those references are our estimates from the dose that saturates a face, whereas the calculation is for its best site. The 12 chances that H₂ or CH₄ reacts at a collision with a metal were 1.6 decades off, too high in 12, which passes (rev-vdW-DF2 was 1.0 decades off, too high in 10, and passes). The 43 full layers' densities were 27% off, which misses. On metals the outcome was right for 42 of 43 molecules that react on heating, and 18 of 27 that leave whole, which misses. Another 5 of its slowest cases hadn't ended. No rate was checked for a precursor of Mo, Ru or Hf, on a native oxide, or for any precursor on a layer.", "Outside the rates, energies are electronic ones, extrapolated to no smearing, with no zero-point, thermal or entropy terms and no spin–orbit coupling. They hold for this slab and coverage, and the slab's size wasn't varied for this case.", "The layer is one small, perfect patch, and its neighbours' rearranging adds noise to every energy. A molecule beside a gap, a step or an earlier loss may go much sooner. One that has made further bonds to the face or to its neighbours, which this layer leaves out, may go much later.", "These are calculated steps on ideal slabs, and no forecast of whether or where a film grows, even where the methods agree. A rule that we built on such steps called 22 of 50 published cases of selective deposition rightly (44%), where always saying “no selectivity” gets 25."], "doubts": ["A real native oxide is disordered, can have Cu(II) at its top, and has the metal beneath it. This slab has none of those, and no Cu that lacks a bond."], "binding": {"value": {"quantity": "adsorption energy, which is negative where it binds. With its sign turned it's the barrier to desorption, if none lies in the way of adsorption", "eV": {"r²SCAN+rVV10": -0.43, "HSE06-D3(BJ)": -0.32, "optB88-vdW": -0.42, "rev-vdW-DF2": -0.39}, "agreement": "The slab's 4 methods with dispersion agree on the sign, and span 0.11 eV, or 26% of r²SCAN+rVV10's value."}, "held_by": "2 hydrogen bonds between its O and the face's H", "shortest_distances_Å": {"its O to the face's H": 1.87}, "states": {"the surface alone": {"bonded_neighbours_Å": {"H108": "O98 0.97", "C124": "H130 1.08, C125 1.39, C123 1.39"}, "bader_charges_e": {"H108": 0.58, "C124": -0.05}, "gap_eV": {"r²SCAN+rVV10": 1.21, "HSE06-D3(BJ)": 2.41}, "band_edges_from_the_vacuum_eV": {"r²SCAN+rVV10": {"highest_filled": -4.08, "lowest_empty": -2.87}, "HSE06-D3(BJ)": {"highest_filled": -4.81, "lowest_empty": -2.4}}, "dipole_e_Å": 0.08}, "the free molecule": {"bonded_neighbours_Å": {"O187": "H188 0.96, H189 0.96", "H188": "O187 0.96"}, "bader_charges_e": {"O187": -1.13, "H188": 0.57}, "homo_lumo_gap_eV": {"r²SCAN+rVV10": 7.22, "HSE06-D3(BJ)": 7.97}}, "the bound molecule": {"bonded_neighbours_Å": {"H108": "O98 0.98", "C124": "H130 1.09, C125 1.39, C123 1.40", "O187": "H189 0.97, H188 0.97", "H188": "O187 0.97"}, "bader_charges_e": {"H108": 0.61, "C124": -0.07, "O187": -1.22, "H188": 0.59, "sum over the atoms from the gas": -0.04}, "gap_eV": {"r²SCAN+rVV10": 1.21, "HSE06-D3(BJ)": 2.39}, "dipole_e_Å": 0.19}}, "vibrations": {"method": "r²SCAN+rVV10, harmonic, with imaginary wavenumbers written as negative", "moving_atoms": "H3O", "zero_point_energy_less_the_reactants_eV": 0.09, "wavenumbers_per_cm": [3698, 3563, 3361, 1593, 1014, 804, 529, 415, 340, 243, 162, 84]}, "positions_Å": "O98 8.87 11.91 14.93; H108 8.02 11.91 15.40; C123 5.84 9.08 16.35; C124 6.68 9.36 17.44; C125 6.15 9.55 18.72; H130 7.75 9.44 17.28; O187 6.33 12.01 16.21; H188 6.28 11.25 16.82; H189 6.28 12.79 16.78"}, "reactions": [{"sort": "the group's replacement by the co-reactant", "equation": "C₆H₆N* + H₂O → aniline + OH*", "reacting_bonds": {"where_the_path's_search_began": "at a Cu atom bonded to one N and one O, for the first molecule that was tried", "bonds_to_form": ["H188–N174", "O187–Cu89"], "bonds_to_break": ["O187–H188"], "bonds_free_to_break_or_stay": ["N174–Cu81", "N174–Cu89"]}, "outcome": "Two saddles were found on the path.", "doubts": ["Some of these results are doubtful; see the notes after them."], "values": [{"quantity": "barrier, from the bound molecule to the highest saddle", "eV": {"r²SCAN+rVV10": 1.26, "HSE06-D3(BJ)": 1.39, "optB88-vdW": 1.26, "rev-vdW-DF2": 1.27}, "agreement": "The slab's 4 methods with dispersion span 0.13 eV, or 10% of r²SCAN+rVV10's value."}, {"quantity": "energy of the highest saddle, from the reactants apart", "eV": {"r²SCAN+rVV10": 0.83, "HSE06-D3(BJ)": 1.07, "optB88-vdW": 0.84, "rev-vdW-DF2": 0.88}, "agreement": "The slab's 4 methods with dispersion agree on the sign, and span 0.24 eV, or 29% of r²SCAN+rVV10's value."}, {"quantity": "energy of the path's last minimum, from the reactants apart. It lies near or above the products apart, and no barrier between the two is known", "eV": {"r²SCAN+rVV10": 0.8, "HSE06-D3(BJ)": 1.07, "optB88-vdW": 0.77, "rev-vdW-DF2": 0.81}, "agreement": "The slab's 4 methods with dispersion agree on the sign, and span 0.30 eV, or 38% of r²SCAN+rVV10's value."}, {"quantity": "reaction energy with the by-product in the gas, from the reactants apart", "eV": {"r²SCAN+rVV10": 0.57, "HSE06-D3(BJ)": 0.76, "optB88-vdW": 0.68, "rev-vdW-DF2": 0.52}, "agreement": "The slab's 4 methods with dispersion agree on the sign, and span 0.24 eV, or 42% of r²SCAN+rVV10's value."}], "states": [{"state": "the path's start", "is": "a minimum", "energy_eV": 0.02, "lengths_Å": {"H188–N174": 2.78, "O187–Cu89": 2.72, "O187–H188": 0.97, "N174–Cu81": 1.88, "N174–Cu89": 1.9}}, {"state": "saddle 1", "is": "a saddle", "energy_eV": 0.83, "lengths_Å": {"H188–N174": 1.58, "O187–Cu89": 2.15, "O187–H188": 1.02, "N174–Cu81": 1.87, "N174–Cu89": 2.85}, "angles_deg": {"O187–H188–N174": 166, "Cu81–N174–H188": 114, "Cu89–N174–H188": 52, "H188–O187–Cu89": 82, "N174–Cu89–O187": 60}, "imaginary_wavenumber_per_cm": 28, "bonded_neighbours_Å": {"Cu81": "N174 1.87, O74 1.89, Cu89 2.59", "Cu89": "O76 1.97, O187 2.15, Cu65 2.49, Cu57 2.54, Cu81 2.59, Cu88 2.77, Cu64 2.81", "N174": "H181 1.02, C175 1.40, Cu81 1.87", "O187": "H189 0.97, H188 1.02, Cu89 2.15", "H188": "O187 1.02"}, "bader_charges_e": {"Cu81": 0.56, "Cu89": 0.46, "N174": -1.22, "O187": -1.25, "H188": 0.61}, "gap_eV": {"r²SCAN+rVV10": 1.06, "HSE06-D3(BJ)": 2.17}, "dipole_e_Å": 0.0}, {"state": "intermediate 1", "is": "a minimum", "energy_eV": 0.81, "lengths_Å": {"H188–N174": 1.4, "O187–Cu89": 1.99, "O187–H188": 1.09, "N174–Cu81": 1.89, "N174–Cu89": 3.2}, "other_bonds_since_the_reactants": "Cu65–Cu89 formed"}, {"state": "saddle 2", "is": "a saddle", "energy_eV": 0.81, "lengths_Å": {"H188–N174": 1.27, "O187–Cu89": 1.96, "O187–H188": 1.18, "N174–Cu81": 1.91, "N174–Cu89": 3.21}, "angles_deg": {"O187–H188–N174": 172, "Cu81–N174–H188": 101, "Cu89–N174–H188": 41, "H188–O187–Cu89": 97, "N174–Cu89–O187": 50}, "imaginary_wavenumber_per_cm": 297, "bonded_neighbours_Å": {"Cu81": "O74 1.88, N174 1.91, Cu90 2.79, Cu89 2.80", "Cu89": "O187 1.96, O76 2.01, Cu65 2.44, Cu57 2.52, Cu64 2.72, Cu88 2.73, Cu81 2.80", "N174": "H181 1.02, H188 1.27, C175 1.42, Cu81 1.91", "O187": "H189 0.97, H188 1.18, Cu89 1.96", "H188": "O187 1.18, N174 1.27"}, "bader_charges_e": {"Cu81": 0.56, "Cu89": 0.46, "N174": -1.2, "O187": -1.22, "H188": 0.58}, "gap_eV": {"r²SCAN+rVV10": 1.07, "HSE06-D3(BJ)": 2.19}, "dipole_e_Å": 0.01}, {"state": "the path's end", "is": "a minimum", "energy_eV": 0.8, "lengths_Å": {"H188–N174": 1.14, "O187–Cu89": 1.93, "O187–H188": 1.35, "N174–Cu81": 1.93, "N174–Cu89": 3.2}, "bonded_neighbours_Å": {"Cu81": "O74 1.88, N174 1.93, Cu89 2.78, Cu90 2.78", "Cu89": "O187 1.93, O76 2.02, Cu65 2.45, Cu57 2.52, Cu88 2.72, Cu64 2.75, Cu81 2.78", "N174": "H181 1.02, H188 1.14, C175 1.43, Cu81 1.93", "O187": "H189 0.96, Cu89 1.93", "H188": "N174 1.14"}, "bader_charges_e": {"Cu81": 0.56, "Cu89": 0.46, "N174": -1.19, "O187": -1.21, "H188": 0.55}, "gap_eV": {"r²SCAN+rVV10": 1.05, "HSE06-D3(BJ)": 2.18}, "dipole_e_Å": 0.05}, {"state": "the surface after the step", "is": "a minimum", "lengths_Å": {"O187–Cu89": 1.85}, "bonded_neighbours_Å": {"Cu81": "O74 1.85, O187 1.86, Cu57 2.76, Cu89 2.76, Cu65 2.80", "Cu89": "O76 1.84, O187 1.85, Cu81 2.76, Cu57 2.79", "O187": "H189 0.97, Cu89 1.85, Cu81 1.86"}, "bader_charges_e": {"Cu81": 0.58, "Cu89": 0.58, "O187": -1.15}, "gap_eV": {"r²SCAN+rVV10": 1.2, "HSE06-D3(BJ)": 2.41}, "band_edges_from_the_vacuum_eV": {"r²SCAN+rVV10": {"highest_filled": -4.09, "lowest_empty": -2.89}, "HSE06-D3(BJ)": {"highest_filled": -4.83, "lowest_empty": -2.42}}, "dipole_e_Å": 0.07, "other_bonds_since_the_reactants": "Cu81–O187 formed"}, {"state": "the leaving gas", "is": "a molecule of C₆H₇N", "lengths_Å": {"H188–N174": 1.01}, "bonded_neighbours_Å": {"N174": "H181 1.01, H188 1.01, C175 1.39", "H188": "N174 1.01"}, "bader_charges_e": {"N174": -1.15, "H188": 0.39}, "homo_lumo_gap_eV": {"r²SCAN+rVV10": 4.29, "HSE06-D3(BJ)": 5.05}}], "positions_Å": {"saddle 1": "Cu57 4.45 5.91 11.98; Cu64 1.56 2.96 11.82; Cu65 1.55 5.96 11.93; O74 2.99 8.61 12.92; O76 3.05 2.86 12.87; Cu81 3.16 7.20 14.16; Cu88 0.16 4.47 13.92; Cu89 2.90 4.69 13.58; N174 3.56 6.37 15.78; C175 2.93 6.53 17.03; C176 3.62 6.19 18.21; C177 3.01 6.32 19.44; C178 1.70 6.78 19.55; C179 1.00 7.08 18.38; C180 1.60 6.94 17.14; H181 4.57 6.31 15.91; H182 4.63 5.81 18.14; H183 3.57 6.05 20.34; H184 1.23 6.89 20.52; H185 -0.02 7.43 18.44; H186 1.04 7.17 16.24; O187 3.10 3.84 15.55; H188 3.32 4.81 15.79; H189 3.83 3.28 15.84", "the surface after the step": "Cu57 4.49 5.96 11.85; Cu65 1.50 6.00 11.90; O74 3.03 8.89 12.89; O76 3.03 2.94 12.88; Cu81 3.09 7.29 13.81; Cu89 3.12 4.53 13.81; O187 3.12 5.89 15.05; H189 3.95 5.86 15.54"}, "notes_on_the_results": {"doubts": ["Its top has no imaginary vibration among the atoms that were moved, so it's very flat, or needs more of the face to move.", "The path's start lies 0.46 eV above the adsorbed complex. No path up to it was converged, so a higher saddle may lie there."]}}], "rates": {"about": "Rates are by transition-state theory, from each named method's energies on r²SCAN+rVV10's structures, with a value for each temperature. The spread is the range of the methods' logarithms. rev-vdW-DF2 and optB88-vdW are close kin, so their agreement shows little. Gases are ideal, with their translation, rigid rotation, symmetry number and spin. Calculated vibrations are r²SCAN+rVV10's harmonic ones, of the whole molecule and of the surface's light atoms that it engages. A small imaginary one counts as real, and any under 50 cm⁻¹ is raised to that. Every site is taken to cover 0.2 nm², to match the calculated one, to ignore its neighbours and to trap each molecule that strikes it while it's empty. Desorption follows from that by detailed balance. “At once” marks a constant over kT/h, about 10¹³ s⁻¹, where this theory fails and no spread is given. A reaction's rate is how fast an unreacted site is converted for good, if that were its only reaction. A layer's group that leaves as a molecule counts as lost only once it's in the gas. The rate includes the wait for a molecule, so it can't exceed the collisions, and methods that all reach that limit may still differ on the barrier. Tunnelling, other conformers and a weakly bound molecule's free gliding are left out, so the spread isn't the whole error. These are single steps on an ideal face, and not rates of growth. Where a top has no imaginary vibration, its softest one is taken as the reaction's.", "celsius": [150, 250, 350, 450], "gas_pressure_Pa": 10, "log10_collisions_with_a_site_per_second": [4.8, 4.7, 4.7, 4.7], "the_whole_molecule": {"vibrations": "calculated", "entropy_of_adsorption_J_per_mol_K_at_250_C_and_1_bar": -141, "desorption": {"log10_prefactor_per_second_at_250_C": 15.9, "arrhenius_activation_energy_eV_at_250_C": {"r²SCAN+rVV10": 0.33, "optB88-vdW": 0.32}, "log10_rate_constant_per_second": {"r²SCAN+rVV10": [11.9, 12.7, "at once", "at once"], "rev-vdW-DF2": [12.4, "at once", "at once", "at once"], "optB88-vdW": [12.0, 12.8, "at once", "at once"], "HSE06-D3(BJ)": ["at once", "at once", "at once", "at once"]}}, "log10_share_of_sites_taken_if_it_did_not_react": {"r²SCAN+rVV10": [-7.1, -7.9, -8.5, -8.8], "rev-vdW-DF2": [-7.6, -8.3, -8.8, -9.1], "optB88-vdW": [-7.2, -8.0, -8.5, -8.9], "HSE06-D3(BJ)": [-8.5, -9.0, -9.4, -9.6], "spread": [1.4, 1.1, 0.9, 0.8]}}, "reactions": [{"equation": "C₆H₆N* + H₂O → aniline + OH*", "vibrations": "calculated", "over_its_transition_state_from_the_bound_molecule": {"log10_prefactor_per_second_at_250_C": 12.4, "arrhenius_activation_energy_eV_at_250_C": {"r²SCAN+rVV10": 1.23, "rev-vdW-DF2": 1.23, "optB88-vdW": 1.22, "HSE06-D3(BJ)": 1.35}, "log10_rate_constant_per_second": {"r²SCAN+rVV10": [-2.2, 0.6, 2.5, 3.8], "rev-vdW-DF2": [-2.2, 0.6, 2.5, 3.8], "optB88-vdW": [-2.2, 0.6, 2.5, 3.8], "HSE06-D3(BJ)": [-3.7, -0.6, 1.5, 3.0], "spread": [1.5, 1.2, 1.0, 0.8]}}, "log10_reverse_rate_constant_per_second": {"r²SCAN+rVV10": [12.1, 12.2, 12.3, 12.3], "rev-vdW-DF2": [11.6, 11.8, 12.0, 12.1], "optB88-vdW": [11.6, 11.8, 12.0, 12.1], "HSE06-D3(BJ)": [12.4, 12.5, 12.5, 12.5], "spread": [0.8, 0.7, 0.5, 0.4]}, "log10_chance_that_a_colliding_molecule_reacts_before_it_leaves": {"r²SCAN+rVV10": [-14.1, -12.1, -10.7, -9.7], "rev-vdW-DF2": [-14.6, -12.5, -11.1, -10.0], "optB88-vdW": [-14.2, -12.2, -10.8, -9.7], "HSE06-D3(BJ)": [-17.0, -14.4, -12.6, -11.3], "spread": [2.9, 2.3, 1.9, 1.6]}, "log10_rate_per_site_per_second": {"r²SCAN+rVV10": [-9.3, -7.3, -6.0, -5.0], "rev-vdW-DF2": [-9.8, -7.8, -6.4, -5.3], "optB88-vdW": [-9.4, -7.4, -6.1, -5.1], "HSE06-D3(BJ)": [-12.2, -9.7, -7.9, -6.7], "spread": [2.9, 2.4, 1.9, 1.7]}}]}, "run_times": ["r²SCAN+rVV10 relaxation, with the learned potential PET-MAD choosing the steps, 6 runs (175 to 189 atoms): 102 to 290 s each on 16 vCPUs (AMD EPYC).", "r²SCAN+rVV10 single point, with a search for lower electronic states, 11 runs (175 to 189 atoms): 335 to 675 s each on 16 vCPUs (AMD EPYC, Intel Xeon).", "r²SCAN+rVV10 relaxation of a molecule in the DFT code, with the learned potential PET-MAD choosing the steps, 2 runs (3 to 14 atoms): 14 to 142 s each on 8 vCPUs (AMD EPYC, Intel Xeon).", "r²SCAN+rVV10 single point of a molecule in the DFT code, with a search for lower electronic states, 2 runs (3 to 14 atoms): 15 to 186 s each on 8 vCPUs (AMD EPYC, Intel Xeon).", "search for the step's paths with the learned potential PET-MAD and D3(BJ) (189 atoms): 11,129 s on 32 vCPUs (AMD EPYC).", "r²SCAN+rVV10 search for saddles and their ends in the DFT code, with the learned potential PET-MAD choosing the steps (189 atoms): 2,191 s on 16 vCPUs (AMD EPYC).", "anneals by molecular dynamics, and relaxations with a learned potential, and not DFT (175 atoms): 69 s on one shared H100.", "rev-vdW-DF2 single point of a molecule in the DFT code, with a search for lower electronic states, 2 runs (3 to 14 atoms): 9 to 89 s each on 8 vCPUs (AMD EPYC, Intel Xeon).", "optB88-vdW single point of a molecule in the DFT code, with a search for lower electronic states, 2 runs (3 to 14 atoms): 16 to 37 s each on 8 vCPUs (AMD EPYC, Intel Xeon).", "HSE06-D3(BJ) single point of a molecule in the DFT code, with a search for lower electronic states, 2 runs (3 to 14 atoms): 10 to 53 s each on 8 vCPUs (AMD EPYC, Intel Xeon).", "rev-vdW-DF2 single point, with a search for lower electronic states (186 atoms): 129 s on 16 vCPUs (AMD EPYC).", "optB88-vdW single point, with a search for lower electronic states (186 atoms): 108 s on 16 vCPUs (AMD EPYC).", "HSE06-D3(BJ) single point, with a search for lower electronic states (186 atoms): 32 s on one H200.", "rev-vdW-DF2 single points on 5 structures in the DFT code, with a search for lower electronic states (189 atoms): 682 s on 16 vCPUs (AMD EPYC).", "optB88-vdW single points on 5 structures in the DFT code, with a search for lower electronic states (189 atoms): 675 s on 16 vCPUs (AMD EPYC).", "HSE06-D3(BJ) single points on 5 structures in the DFT code, with a search for lower electronic states (189 atoms): 132 s on one H200.", "r²SCAN+rVV10 force constants by finite differences in the DFT code, 11 runs (175 to 189 atoms): 181 to 2,564 s each on 16 vCPUs (AMD EPYC, Intel Xeon).", "r²SCAN+rVV10 force constants by finite differences in the DFT code, 2 runs (3 to 14 atoms): 57 to 526 s each on 8 vCPUs (AMD EPYC)."]}